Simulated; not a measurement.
{"formula": "K2PbCu(NO2)6", "space_group": "Fmmm", "property": "lattice thermal conductivity", "of": {"temperature_K": 300}, "method": {"name": "the phonons' Boltzmann equation with three-phonon, four-phonon and isotope scattering but none by spins, and wave-like tunnelling between branches, on forces from r²SCAN", "program": "The DFT code, phono3py 4.13 and FourPhonon 1.3, with our own scripts for the force constants", "known_error": "In our tests near 300 K, some in PBEsol, crystals that were too anharmonic for this method or had imaginary modes came out at 0.3 to 4 times the measured value."}, "notes": ["The forces are those of the ferromagnetic state that was calculated, at 0 K. Heat that the spins carry is left out, and so is their scattering of phonons. That scattering would lower the lattice's part, above all where the spins are disordered. In our test at 300 K, MnF₂, MnO and MnTe, and NiO and Fe₂O₃ with a U, came out at 0.7 to 1.4 times their measured conductivities, but Cr₂O₃ at 3.4 times.", "An element's sites are numbered in the order in which the structure lists them.", "Wavevectors q are in the reciprocal axes of the conventional cell.", "The vibrations are calculated without spin–orbit coupling, which can shift them with such heavy atoms.", "The remaining notes are on the crystal's structure and ground state.", "r²SCAN can choose the wrong magnetic order, or give one to a crystal that really has none."], "caution": "Some of these results are doubtful; see the notes after them.", "values": {"conductivity_W_per_m_K": null}, "structure": {"cell": {"a": 10.452, "b": 10.48, "c": 10.989}, "sites": [["K", "8f", 0.25, 0.25, 0.25], ["Pb", "4a", 0, 0, 0], ["Cu", "4b", 0, 0, 0.5], ["N", "8g", 0.3057, 0, 0], ["N", "8h", 0, 0.3055, 0], ["N", "8i", 0, 0, 0.2899], ["O", "16m", 0, 0.1016, 0.2303], ["O", "16n", 0.2451, 0, 0.0971], ["O", "16o", 0.1021, 0.245, 0]], "relaxed_in": "r²SCAN", "starting_structure": "a measured one from the Crystallography Open Database"}, "ground_state": {"method": "r²SCAN", "program": "dft", "energy_above_hull_meV_per_atom": 138, "magnetic_order": "ferromagnetic", "kind_of_order_is_decided_in_this_method": false}, "notes_on_the_results": {"notes": ["Those differ slightly, which adds to the error of any difference between the runs, and can by itself fail a check.", "The conductivity isn't settled, since at 300 K the calculated widths of its phonons are on average 63.7% of their frequencies, counting none as over 100%, and we trust this perturbation theory only up to 8%. Without four-phonon scattering, whose calculated rates are unsure once they are so high, the mean width would be 9.1%. The fitted force constants give no imaginary phonon.", "The solution itself came to 0.82 W/(m K), as a mean over directions. That and the figures below may be far off, and count as no values. In our tests, crystals that were too anharmonic mostly came out at 0.4 to 0.9 times their measured conductivities, but CuI at 4 times. The force constants were fitted to the forces in 62 randomly displaced supercells, with Born charges found by perturbation theory with PBEsol+U, on the crystal as relaxed in that, with a U of 7 eV on Cu.", "By direction, the solution came to 0.83 W/(m K) along a, 0.80 along b and 0.82 along c.", "The heat capacity is 2.18 MJ/(m³ K). In displacements as large as classical thermal motion's, the cubic forces are 16% of the harmonic ones. The strongest bonds set that figure, which says little of a loosely held atom. Over all the modes, most of which carry little heat, the phonons' widths are on average 63.7% of their frequencies, and would be 9.1% without four-phonon scattering. Four-phonon collisions make 66% of the scattering of those that carry the heat.", "Half of the heat is carried by phonons below 39 cm⁻¹, and nine tenths below 191, in a spectrum that reaches 1396 and whose widest gap runs from 849 to 1296. Half is carried by free paths of over 0.78 nm, in modes that hold 0.82% of the heat capacity. Half is carried by phonons that are faster than 1.7 km/s, and half by those that live longer than 0.39 ps. These medians follow whichever modes still carry the heat, so more scattering can raise them.", "By frequency, in steps of 50 cm⁻¹ from zero, the shares of the heat are 63, 9, 7, 12, 2 and 3%, with 3% above 300. By branch, counted from the lowest at each wavevector, the first 6 carry 20, 26, 22, 1, 0 and 0%, and the other 60 together 31%.", "These are the 8 modes with the largest shares of the heat on this mesh of 300 wavevectors, each with its number of equivalent wavevectors, its frequency, speed and lifetime, and their joint share: branch 3 at q = (0, 0, 1/3), ×2, 40 cm⁻¹, 3.7 km/s, 1.2 ps, 5.4%; branch 2 at q = (1/5, 1/5, 0), ×4, 24 cm⁻¹, 2.6 km/s, 1.6 ps, 3.8%; branch 1 at q = (1/5, 1/5, 1/3), ×8, 26 cm⁻¹, 2.4 km/s, 0.60 ps, 2.9%; branch 2 at q = (1/5, 0, 1/3), ×4, 26 cm⁻¹, 3.1 km/s, 0.62 ps, 2.9%; branch 3 at q = (0, 1/5, 0), ×2, 29 cm⁻¹, 4.4 km/s, 0.70 ps, 2.5%; branch 3 at q = (1/5, 0, 0), ×2, 29 cm⁻¹, 4.3 km/s, 0.70 ps, 2.5%; branch 3 at q = (1/5, 0, 1/3), ×4, 42 cm⁻¹, 3.2 km/s, 0.40 ps, 2.1%; branch 3 at q = (0, 1/5, 1/3), ×4, 42 cm⁻¹, 3.2 km/s, 0.39 ps, 2.1%. The modes nearest Γ also stand for the longer waves that the mesh misses, so their shares, and those of the lowest frequencies, depend on the mesh. The four-phonon rates are sampled at random, so the lifetime and share of a mode that is scattered mostly that way can be far off.", "It would be 34% higher without four-phonon scattering, the same with one isotope of each element, and the same by relaxation times. Tunnelling between modes gives 92% of it, or 0.75 W/(m K), which is left out of the shares of the heat above. In grains of 100 nm, whose walls scatter every phonon, it is 0.82 W/(m K), or 100% as much. That includes 0.75 W/(m K) of tunnelling, which was calculated again with the walls' scattering added to the modes' widths. Of the heat in those grains, tunnelling aside, half is carried below 39 cm⁻¹ and nine tenths below 192, and the lowest three branches carry 67%. With tunnelling, the conductivity within such a grain is 0.83 W/(m K) along a, 0.80 along b and 0.82 along c. Tunnelling isn't calculated again for the mean values without four-phonon scattering and with one isotope of each element, but is held at 0.75 W/(m K).", "By the fitted force constants, the lowest optical mode at Γ is 59 cm⁻¹, moving the atoms mostly along c, with 80% of its kinetic energy on K; and the lowest mode of the waves that double the cell, at the zone-boundary point q = (0, 0, 1), is 37 cm⁻¹, moving the atoms mostly along b, with 48% of its kinetic energy on Pb, 28% on O (16% on O2 and 11% on O3), 12% on Cu and 11% on N. Under 40 cm⁻¹ the fit can be off by tens of cm⁻¹, and can hide a weak instability. A mode can be low because its atoms are heavy, so these shares needn't show which atom is held most loosely.", "At 300 K its phonons are strongly damped. Heat then also shifts their frequencies, which is left out, and can change the value by a third or more. The widths and the four-phonon share may be too high, and the conductivity too low, since the crystal has stiff bonds, with phonons up to 1396 cm⁻¹, and where such bonds swing, as in a molecular ion, this method can overstate four-phonon scattering.", "A separate calculation of its harmonic spectrum, by frozen waves, found no imaginary mode at its own wavevectors.", "The remaining notes are on the crystal's structure and ground state.", "The crystal's relaxation began in space group Fm-3 with 22 atoms in the primitive cell, and didn't keep that symmetry.", "The magnetic order is undecided, since the lowest states are too close to rank with confidence. The spins lie 7.4 Å or more apart and hardly couple, so they would be paramagnetic at all but the lowest temperatures.", "Without a U, the gap in r²SCAN of a compound with moments on an open d shell can be several times too narrow."]}, "run_times": {"this_property": ["Drawing of randomly displaced supercells: 2 s on 4 vCPUs (AMD EPYC).", "r²SCAN single point, 66 runs (spin-polarised): from 40 s (66 atoms, 24 k-points) to 3.4 min (110 atoms, 30 k-points) on 16 vCPUs (AMD EPYC), summing to 1.7 h.", "r²SCAN single point, 2 runs (110 atoms, 16 k-points, spin-polarised): 9.8 to 10 min each on 16 vCPUs (AMD EPYC).", "PBEsol+U single point, 4 runs (22 atoms, spin-polarised): from 6 s (16 k-points, light settings) to 14 s (3×3×3 k-mesh) on 4 vCPUs (AMD EPYC), summing to 40 s.", "PBEsol+U single point (22 atoms, 128 k-points, spin-polarised): 13 s on 16 vCPUs (AMD EPYC).", "PBEsol+U search for the lowest filling of the orbitals, 2 runs (22 atoms, 2×2×2 k-mesh, spin-polarised, light settings): 5 to 40 s each on 4 vCPUs (AMD EPYC).", "PBEsol+U relaxation, 2 runs (22 atoms, spin-polarised): 14 s (5×5×5 k-mesh, 2 steps) and 22 s (4×4×4 k-mesh, 7 steps) on 16 vCPUs (AMD EPYC).", "PBEsol+U single point with band energies, 3 runs (22 atoms, 5×5×5 k-mesh, spin-polarised): from 11 s (bands at 10 k-points) to 21 s (bands at 90 k-points) on 16 vCPUs (AMD EPYC), summing to 45 s.", "PBEsol+U DFPT permittivity and Born charges with their ground state (22 atoms, 5×5×5 k-mesh, 8×8×8 k-mesh for the field's response in a reduced basis, spin-polarised): 9.1 min on 16 vCPUs (AMD EPYC).", "phono3py and FourPhonon, phonon Boltzmann transport with three-phonon scattering and randomly sampled four-phonon processes, after a fit of force constants to given forces (22 atoms, 300 three-phonon q-points): 3.5 min on 16 vCPUs (AMD EPYC).", "Together these used 36 vCPU-hours."]}}